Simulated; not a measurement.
{"formula": "Y3In3HfSe8", "space_group": "R-3m", "property": "electric field gradients and quadrupole couplings", "method": {"name": "r²SCAN+rVV10", "program": "dft", "known_error": "In our tests on 74 crystals, 83 quadrupole couplings of various elements lay typically 10% from the measured ones, and within 25% four times in five, though small ones can be far off."}, "notes": ["The gradients are for atoms at rest. Vzz is the tensor's principal value of largest size. A coupling is the size of eQVzz/h, for the isotope's tabulated quadrupole moment Q (Stone, IAEA, INDC(NDS)-0833, 2021). A site's number counts its element's sites in the structure's order.", "Spin–orbit coupling is left out, which can move the gradients at and beside In and Hf. In our tests it moved some heavy elements' by next to nothing, and Bi's in Bi₂Se₃ by over half."], "caution": "The crystal's structure or ground state is in some doubt; see the notes after the results.", "structure": {"cell": {"a": 8.061, "c": 23.005}, "sites": [["Y", "9d", 0.5, 0, 0.5], ["In", "9e", 0.5, 0, 0], ["Hf", "3b", 0, 0, 0.5], ["Se", "6c", 0, 0, 0.2371], ["Se", "18h", 0.1578, 0.8422, 0.5682]], "relaxed_in": "r²SCAN+rVV10", "starting_structure": "a calculated one from the Alexandria database"}, "values": {"sites": {"Y": {"Vzz_1e21_V_per_m2": 1.54, "asymmetry": 0.55}, "In": {"Vzz_1e21_V_per_m2": -2.77, "asymmetry": 0.15, "Vzz_axis": "at 42° to its shortest bond (to Se)", "isotope": "115In", "quadrupole_coupling_size_MHz": 51.6, "highest_NQR_line_MHz": 8.59}, "Hf": {"Vzz_1e21_V_per_m2": -2.5, "asymmetry": 0.0, "isotope": "177Hf", "quadrupole_coupling_size_MHz": 204, "highest_NQR_line_MHz": 43.6}, "Se1": {"Vzz_1e21_V_per_m2": 4.37, "asymmetry": 0.0}, "Se2": {"Vzz_1e21_V_per_m2": 3.02, "asymmetry": 0.32}}}, "ground_state": {"method": "r²SCAN+rVV10", "program": "dft", "energy_above_hull_meV_per_atom": 38, "magnetic_order": "none"}, "notes_on_the_results": {"notes": ["Among the atoms of In, Vzz lies along 3 different directions.", "By Löwdin's projections, In's p orbital along the axis of Vzz holds 0.36 electrons, and the two across it 0.31 each on average. These counts move charge from anions to cations, so they compare only between sites with like neighbours, and to about 0.03 electron. In our tests an imbalance of under 0.2 electron followed the gradient poorly.", "The remaining notes are on the crystal's structure and ground state.", "In r²SCAN+rVV10, a gap as narrow as this crystal's is often half the real one, or less."]}, "run_times": {"this_property": ["r²SCAN+rVV10 single point with electric field gradients (15 atoms, 108 k-points): 29 s on 4 vCPUs (AMD EPYC).", "r²SCAN+rVV10 single point (15 atoms, 108 k-points): 47 s on 4 vCPUs (AMD EPYC).", "Together these used 5.1 vCPU-minutes."]}}